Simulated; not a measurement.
{"formula": "CaSnTe2", "space_group": "P4/mmm", "property": "spin–orbit splittings at the band edges", "method": {"name": "r²SCAN with spin–orbit coupling", "program": "dft", "known_error": "In our tests on 11 semiconductors with no atom heavier than tellurium, r²SCAN's split-off energies were typically 5% under the measured ones (in Carrier and Wei, arXiv:cond-mat/0403409), while its gaps are usually too narrow, and its spin splittings have had only one test against measurement (Sakano et al., arXiv:1205.3005)."}, "notes": ["The bands, and so the gap, were made self-consistent with spin–orbit coupling, with no atom moved.", "The crystal has an inversion, which with time reversal keeps every level twofold, so no band's spins are split.", "The remaining notes are on the crystal's structure and ground state.", "The ground state's two gaps alone don't show whether spin–orbit coupling has inverted the bands.", "With spin–orbit coupling a gap in r²SCAN+rVV10 is usually too narrow, unless the bands are inverted, so it needn't be nearer the real one than the gap without."], "caution": "Some of these results are doubtful; see the notes after them.", "structure": {"cell": {"a": 4.489, "c": 6.36}, "sites": [["Ca", "1a", 0, 0, 0], ["Sn", "1d", 0.5, 0.5, 0.5], ["Te", "1b", 0, 0, 0.5], ["Te", "1c", 0.5, 0.5, 0]], "relaxed_in": "r²SCAN+rVV10", "starting_structure": "a calculated one from the Alexandria database"}, "values": {"r²SCAN_gap_without_the_coupling_eV": 0.4, "r²SCAN_gap_with_the_coupling_eV": 0.13, "valence_top_at": "R", "conduction_bottom_at": "R", "valence_spin_splitting_meV": 0, "valence_spin_splitting_coefficient_α_eV_Å": 0, "conduction_spin_splitting_meV": 0, "conduction_spin_splitting_coefficient_α_eV_Å": 0}, "ground_state": {"method": "r²SCAN+rVV10", "program": "dft", "energy_above_hull_meV_per_atom": 11, "magnetic_order": "none"}, "notes_on_the_results": {"notes": ["In so narrow a gap the coupling may have inverted the bands, which this calculation doesn't check.", "Without the coupling, the conduction edge at R has three levels within 124 meV. With it, the second pair of levels there lies 396 meV higher than the first, and the third 493 meV higher. The closest fit to one threefold level has a split-off energy of 436 meV. That doesn't count as a value, since the coupling may have carried them past the other edge.", "Without the coupling, the valence edge isn't a threefold level that lies clear of the other bands, so it gets no split-off energy.", "The remaining notes are on the crystal's structure and ground state.", "In r²SCAN+rVV10, a gap as narrow as this crystal's is often half the real one, or less."]}, "run_times": {"this_property": ["r²SCAN single point, 2 runs (4 atoms): 6 s (64 k-points) and 9 s (294 k-points) on 4 vCPUs (AMD EPYC).", "r²SCAN single point with band energies, 3 runs (4 atoms, 245 k-points): from 6 s (bands at 4 k-points) to 11 s (bands at 102 k-points) on 4 vCPUs (AMD EPYC), summing to 24 s.", "r²SCAN+SOC single point with band energies (4 atoms, 108 k-points, with a search for the band edges over many further k-points): 5 s on 16 vCPUs (AMD EPYC).", "Together these used 3.9 vCPU-minutes."]}}